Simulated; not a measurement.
{"formula": "HfTi2Ir2In3", "space_group": "Amm2", "property": "Mössbauer parameters", "of": {"nucleus": "193Ir"}, "method": {"name": "r²SCAN", "program": "dft", "known_error": "These runs use's own PAW data, which differ from the ground state's."}, "notes": ["Spin–orbit coupling is left out, which can move the gradients at and beside Hf, Ir and In. In our tests it moved some heavy elements' by next to nothing, and Bi's in Bi₂Se₃ by over half."], "structure": {"cell": {"a": 3.091, "b": 12.835, "c": 7.405}, "sites": [["Hf", "2a", 0, 0, 0], ["Ti", "4d", 0, 0.2091, 0.3697], ["Ir", "4e", 0.5, 0.1703, 0.0821], ["In", "2b", 0.5, 0, 0.3522], ["In", "4e", 0.5, 0.1191, 0.6956]], "relaxed_in": "r²SCAN", "starting_structure": "a calculated one from the Open Quantum Materials Database"}, "values": {"sites": {"Ir": {"isomer_shift_mm_per_s": 1.43, "quadrupole_splitting_mm_per_s": 2.38, "Vzz_1e21_V_per_m2": 15.2, "asymmetry": 0.34, "Vzz_axis": "along a"}}}, "ground_state": {"method": "r²SCAN", "program": "dft", "energy_above_hull_meV_per_atom": 15, "magnetic_order": "none"}, "notes_on_the_results": {"notes": ["The parameters are for atoms at rest. Velocities are for the γ ray of 73 keV. The splitting has the sign of eQVzz, for the ground level's tabulated quadrupole moment Q of +751 mb (Stone, IAEA, INDC(NDS)-0833, 2021).", "By Löwdin's projections in the DFT code, Ir's d orbitals hold 7.99 electrons, and dxy + dx²−y² − (dxz + dyz)/2 − dz² is +0.12, with z along the axis of Vzz. These counts move charge from anions to cations, so they compare only between sites with like neighbours, and to about 0.03 electron. A positive imbalance makes Vzz more positive, but uneven p orbitals, which aren't counted, often outweigh it.", "The isomer shift is against Ir metal, from the density at the nucleus by a straight line that is fitted to the measured shifts of 7 sites. So few sites make the known error itself unsure, and five of them are complex ions, which we calculated in salts of our own choice."]}, "run_times": {"this_property": ["r²SCAN single point with electric field gradients (8 atoms, 2,688 k-points): 2.7 min on 4 vCPUs (Intel Xeon).", "r²SCAN single point with electric field gradients on a coarser k-mesh as a check (8 atoms, 1,360 k-points): 1.9 min on 4 vCPUs (Intel Xeon).", "r²SCAN single point (8 atoms, 600 k-points): 57 s on 4 vCPUs (AMD EPYC).", "Together these used 22 vCPU-minutes."]}}